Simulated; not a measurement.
{"formula": "Ba3Sr9Al4O16F4", "space_group": "P422", "property": "infrared spectrum", "method": {"name": "r²SCAN, from the harmonic vibrations at Γ and the Born charges", "program": "dft", "known_error": "In our tests of r²SCAN on 200 measured infrared and Raman lines of 41 crystals, half of the frequencies were within 1.6% and nine in ten within 7%, soft ones worst, but no intensity was compared with a measurement."}, "notes": ["By symmetry, the optical modes are 11A1 + 9B1 + 11B2, seen in Raman spectra alone; 16A2, seen in infrared spectra alone; and 29E, seen in both Raman and infrared spectra.", "Only a few kinds of bond are examined in naming a mode's motion, so it may also stretch others.", "The lines are at their harmonic, transverse frequencies. Stability away from Γ wasn't calculated. Intensities are areas, averaged over directions and for a mole of the formula as it's written. A relative one has the largest as 100, and is null where symmetry forbids the line. Brackets give the direction of the field that is absorbed. Only the main shares of the kinetic energy are given.", "The remaining notes are on the crystal's structure and ground state.", "The gap in r²SCAN is typically 20 to 30% too narrow, by our tests."], "values": {"infrared_active_lines": 45, "strongest_line_cm-1": 692, "its_intensity_km_per_mol": 4274, "total_intensity_km_per_mol": 19586, "highest_polar_longitudinal_frequency_cm-1": 808, "lines": [{"frequency_cm-1": 69, "symmetry": "E (⊥ c)", "relative_intensity": 4, "raman_active": true, "kinetic_energy": "Sr 90%"}, {"frequency_cm-1": 81, "symmetry": "E (⊥ c)", "relative_intensity": 0, "raman_active": true, "kinetic_energy": "Ba 89%"}, {"frequency_cm-1": 82, "symmetry": "A2 (∥ c)", "relative_intensity": 0, "raman_active": false, "kinetic_energy": "Sr 36%, O 28%, Ba 25%"}, {"frequency_cm-1": 88, "symmetry": "E (⊥ c)", "relative_intensity": 0, "raman_active": true, "kinetic_energy": "Ba 88%"}, {"frequency_cm-1": 96, "symmetry": "E (⊥ c)", "relative_intensity": 0, "raman_active": true, "kinetic_energy": "Sr 90%"}, {"frequency_cm-1": 97, "symmetry": "A2 (∥ c)", "relative_intensity": 0, "raman_active": false, "kinetic_energy": "Ba 80%, Sr 15%"}, {"frequency_cm-1": 100, "symmetry": "E (⊥ c)", "relative_intensity": 6, "raman_active": true, "kinetic_energy": "Ba 62%, Sr 31%"}, {"frequency_cm-1": 117, "symmetry": "A2 (∥ c)", "relative_intensity": 0, "raman_active": false, "kinetic_energy": "Ba 72%, Sr 25%"}, {"frequency_cm-1": 118, "symmetry": "B2", "relative_intensity": null, "raman_active": true, "kinetic_energy": "Sr 92%"}, {"frequency_cm-1": 121, "symmetry": "E (⊥ c)", "relative_intensity": 0, "raman_active": true, "kinetic_energy": "Sr 70%"}, {"frequency_cm-1": 121, "symmetry": "B1", "relative_intensity": null, "raman_active": true, "kinetic_energy": "Sr 100%"}, {"frequency_cm-1": 131, "symmetry": "A2 (∥ c)", "relative_intensity": 9, "raman_active": false, "kinetic_energy": "Sr 34%, Ba 32%, F 16%"}, {"frequency_cm-1": 132, "symmetry": "B2", "relative_intensity": null, "raman_active": true, "kinetic_energy": "Sr 96%"}, {"frequency_cm-1": 136, "symmetry": "E (⊥ c)", "relative_intensity": 0, "raman_active": true, "kinetic_energy": "Sr 91%"}, {"frequency_cm-1": 136, "symmetry": "A2 (∥ c)", "relative_intensity": 0, "raman_active": false, "kinetic_energy": "Ba 38%, O 30%, F 17%"}, {"frequency_cm-1": 140, "symmetry": "B1", "relative_intensity": null, "raman_active": true, "kinetic_energy": "Sr 100%"}, {"frequency_cm-1": 145, "symmetry": "B2", "relative_intensity": null, "raman_active": true, "kinetic_energy": "O 94%", "motion": "turns AlO₄ groups"}, {"frequency_cm-1": 156, "symmetry": "A1", "relative_intensity": null, "raman_active": true, "kinetic_energy": "Sr 67%, F 30%"}, {"frequency_cm-1": 156, "symmetry": "A2 (∥ c)", "relative_intensity": 0, "raman_active": false, "kinetic_energy": "O 48%, Sr 39%"}, {"frequency_cm-1": 157, "symmetry": "E (⊥ c)", "relative_intensity": 3, "raman_active": true, "kinetic_energy": "O 71%"}, {"frequency_cm-1": 160, "symmetry": "A1", "relative_intensity": null, "raman_active": true, "kinetic_energy": "Sr 100%"}, {"frequency_cm-1": 165, "symmetry": "A2 (∥ c)", "relative_intensity": 0, "raman_active": false, "kinetic_energy": "Sr 85%"}, {"frequency_cm-1": 171, "symmetry": "E (⊥ c)", "relative_intensity": 1, "raman_active": true, "kinetic_energy": "Sr 78%"}, {"frequency_cm-1": 172, "symmetry": "E (⊥ c)", "relative_intensity": 2, "raman_active": true, "kinetic_energy": "Sr 82%"}, {"frequency_cm-1": 173, "symmetry": "B2", "relative_intensity": null, "raman_active": true, "kinetic_energy": "O 96%", "motion": "turns AlO₄ groups"}, {"frequency_cm-1": 178, "symmetry": "E (⊥ c)", "relative_intensity": 45, "raman_active": true, "kinetic_energy": "O 55%, Sr 31%"}, {"frequency_cm-1": 184, "symmetry": "A1", "relative_intensity": null, "raman_active": true, "kinetic_energy": "Sr 94%"}, {"frequency_cm-1": 184, "symmetry": "E (⊥ c)", "relative_intensity": 50, "raman_active": true, "kinetic_energy": "O 59%, Sr 21%", "motion": "shifts AlO₄ groups"}, {"frequency_cm-1": 192, "symmetry": "A1", "relative_intensity": null, "raman_active": true, "kinetic_energy": "F 72%"}, {"frequency_cm-1": 192, "symmetry": "E (⊥ c)", "relative_intensity": 20, "raman_active": true, "kinetic_energy": "O 76%"}, {"frequency_cm-1": 194, "symmetry": "B2", "relative_intensity": null, "raman_active": true, "kinetic_energy": "Sr 85%"}, {"frequency_cm-1": 196, "symmetry": "E (⊥ c)", "relative_intensity": 0, "raman_active": true, "kinetic_energy": "O 60%", "motion": "shifts AlO₄ groups"}, {"frequency_cm-1": 206, "symmetry": "E (⊥ c)", "relative_intensity": 10, "raman_active": true, "kinetic_energy": "O 87%", "motion": "turns AlO₄ groups"}, {"frequency_cm-1": 211, "symmetry": "A2 (∥ c)", "relative_intensity": 23, "raman_active": false, "kinetic_energy": "F 69%, Sr 19%"}, {"frequency_cm-1": 214, "symmetry": "B1", "relative_intensity": null, "raman_active": true, "kinetic_energy": "Sr 97%"}, {"frequency_cm-1": 217, "symmetry": "A2 (∥ c)", "relative_intensity": 48, "raman_active": false, "kinetic_energy": "O 55%, Sr 32%"}, {"frequency_cm-1": 235, "symmetry": "A2 (∥ c)", "relative_intensity": 0, "raman_active": false, "kinetic_energy": "Sr 45%, O 35%"}, {"frequency_cm-1": 237, "symmetry": "E (⊥ c)", "relative_intensity": 0, "raman_active": true, "kinetic_energy": "O 89%", "motion": "turns AlO₄ groups"}, {"frequency_cm-1": 244, "symmetry": "B1", "relative_intensity": null, "raman_active": true, "kinetic_energy": "O 100%", "motion": "bends AlO₄ groups"}, {"frequency_cm-1": 246, "symmetry": "B2", "relative_intensity": null, "raman_active": true, "kinetic_energy": "O 74%, Al 25%", "motion": "shifts AlO₄ groups"}, {"frequency_cm-1": 247, "symmetry": "A2 (∥ c)", "relative_intensity": 2, "raman_active": false, "kinetic_energy": "F 56%, O 39%"}, {"frequency_cm-1": 249, "symmetry": "E (⊥ c)", "relative_intensity": 0, "raman_active": true, "kinetic_energy": "O 79%", "motion": "turns AlO₄ groups"}, {"frequency_cm-1": 254, "symmetry": "A1", "relative_intensity": null, "raman_active": true, "kinetic_energy": "F 77%"}, {"frequency_cm-1": 257, "symmetry": "B1", "relative_intensity": null, "raman_active": true, "kinetic_energy": "O 100%", "motion": "bends AlO₄ groups"}, {"frequency_cm-1": 269, "symmetry": "E (⊥ c)", "relative_intensity": 0, "raman_active": true, "kinetic_energy": "F 94%"}, {"frequency_cm-1": 272, "symmetry": "E (⊥ c)", "relative_intensity": 6, "raman_active": true, "kinetic_energy": "F 94%"}, {"frequency_cm-1": 276, "symmetry": "B2", "relative_intensity": null, "raman_active": true, "kinetic_energy": "O 66%, Al 22%", "motion": "shifts AlO₄ groups"}, {"frequency_cm-1": 289, "symmetry": "E (⊥ c)", "relative_intensity": 4, "raman_active": true, "kinetic_energy": "F 82%"}, {"frequency_cm-1": 294, "symmetry": "A2 (∥ c)", "relative_intensity": 0, "raman_active": false, "kinetic_energy": "O 56%, Al 41%", "motion": "shifts AlO₄ groups"}, {"frequency_cm-1": 312, "symmetry": "E (⊥ c)", "relative_intensity": 0, "raman_active": true, "kinetic_energy": "F 70%, O 23%"}, {"frequency_cm-1": 317, "symmetry": "B1", "relative_intensity": null, "raman_active": true, "kinetic_energy": "O 100%", "motion": "bends AlO₄ groups"}, {"frequency_cm-1": 349, "symmetry": "A1", "relative_intensity": null, "raman_active": true, "kinetic_energy": "O 92%", "motion": "bends AlO₄ groups"}, {"frequency_cm-1": 359, "symmetry": "A1", "relative_intensity": null, "raman_active": true, "kinetic_energy": "O 87%", "motion": "bends AlO₄ groups"}, {"frequency_cm-1": 362, "symmetry": "B1", "relative_intensity": null, "raman_active": true, "kinetic_energy": "O 98%", "motion": "bends AlO₄ groups"}, {"frequency_cm-1": 400, "symmetry": "E (⊥ c)", "relative_intensity": 0, "raman_active": true, "kinetic_energy": "O 64%, Al 35%", "motion": "bends AlO₄ groups"}, {"frequency_cm-1": 418, "symmetry": "A1", "relative_intensity": null, "raman_active": true, "kinetic_energy": "O 99%", "motion": "bends AlO₄ groups"}, {"frequency_cm-1": 419, "symmetry": "E (⊥ c)", "relative_intensity": 0, "raman_active": true, "kinetic_energy": "O 75%, Al 21%", "motion": "bends AlO₄ groups"}, {"frequency_cm-1": 424, "symmetry": "E (⊥ c)", "relative_intensity": 9, "raman_active": true, "kinetic_energy": "O 72%, Al 24%", "motion": "bends AlO₄ groups"}, {"frequency_cm-1": 426, "symmetry": "E (⊥ c)", "relative_intensity": 25, "raman_active": true, "kinetic_energy": "O 61%, Al 34%", "motion": "bends AlO₄ groups"}, {"frequency_cm-1": 427, "symmetry": "A1", "relative_intensity": null, "raman_active": true, "kinetic_energy": "O 91%", "motion": "bends AlO₄ groups"}, {"frequency_cm-1": 448, "symmetry": "A2 (∥ c)", "relative_intensity": 7, "raman_active": false, "kinetic_energy": "O 64%, Al 32%", "motion": "bends AlO₄ groups"}, {"frequency_cm-1": 454, "symmetry": "B2", "relative_intensity": null, "raman_active": true, "kinetic_energy": "O 72%, Al 28%", "motion": "bends AlO₄ groups"}, {"frequency_cm-1": 457, "symmetry": "A2 (∥ c)", "relative_intensity": 0, "raman_active": false, "kinetic_energy": "O 86%", "motion": "bends AlO₄ groups"}, {"frequency_cm-1": 492, "symmetry": "B2", "relative_intensity": null, "raman_active": true, "kinetic_energy": "O 70%, Al 27%", "motion": "bends AlO₄ groups"}, {"frequency_cm-1": 667, "symmetry": "E (⊥ c)", "relative_intensity": 4, "raman_active": true, "kinetic_energy": "O 59%, Al 41%", "motion": "stretches Al–O antisymmetrically"}, {"frequency_cm-1": 678, "symmetry": "A1", "relative_intensity": null, "raman_active": true, "kinetic_energy": "O 100%", "motion": "stretches Al–O symmetrically"}, {"frequency_cm-1": 679, "symmetry": "E (⊥ c)", "relative_intensity": 2, "raman_active": true, "kinetic_energy": "O 55%, Al 45%", "motion": "stretches Al–O antisymmetrically"}, {"frequency_cm-1": 680, "symmetry": "B1", "relative_intensity": null, "raman_active": true, "kinetic_energy": "O 100%", "motion": "stretches Al–O symmetrically"}, {"frequency_cm-1": 687, "symmetry": "A1", "relative_intensity": null, "raman_active": true, "kinetic_energy": "O 99%", "motion": "stretches Al–O symmetrically"}, {"frequency_cm-1": 692, "symmetry": "E (⊥ c)", "relative_intensity": 100, "raman_active": true, "kinetic_energy": "O 63%, Al 36%", "motion": "stretches Al–O antisymmetrically"}, {"frequency_cm-1": 700, "symmetry": "B1", "relative_intensity": null, "raman_active": true, "kinetic_energy": "O 99%", "motion": "stretches Al–O symmetrically"}, {"frequency_cm-1": 710, "symmetry": "E (⊥ c)", "relative_intensity": 2, "raman_active": true, "kinetic_energy": "O 58%, Al 41%", "motion": "stretches Al–O antisymmetrically"}, {"frequency_cm-1": 724, "symmetry": "B2", "relative_intensity": null, "raman_active": true, "kinetic_energy": "O 54%, Al 46%", "motion": "stretches Al–O antisymmetrically"}, {"frequency_cm-1": 731, "symmetry": "A2 (∥ c)", "relative_intensity": 70, "raman_active": false, "kinetic_energy": "O 52%, Al 47%", "motion": "stretches Al–O antisymmetrically"}, {"frequency_cm-1": 735, "symmetry": "B2", "relative_intensity": null, "raman_active": true, "kinetic_energy": "O 56%, Al 43%", "motion": "stretches Al–O antisymmetrically"}, {"frequency_cm-1": 803, "symmetry": "A2 (∥ c)", "relative_intensity": 0, "raman_active": false, "kinetic_energy": "O 55%, Al 45%", "motion": "stretches Al–O antisymmetrically"}]}, "structure": {"cell": {"a": 6.868, "c": 11.187}, "sites": [["Ba", "1a", 0, 0, 0], ["Ba", "1b", 0, 0, 0.5], ["Ba", "1c", 0.5, 0.5, 0], ["Sr", "1d", 0.5, 0.5, 0.5], ["Sr", "8p", 0.1694, 0.3322, 0.2512], ["Al", "2e", 0.5, 0, 0], ["Al", "2f", 0.5, 0, 0.5], ["O", "8p", 0.1396, 0.3616, 0.8963], ["O", "8p", 0.1429, 0.3633, 0.6024], ["F", "2g", 0, 0, 0.2515], ["F", "2h", 0.5, 0.5, 0.2567]], "relaxed_in": "r²SCAN", "starting_structure": "a calculated one from the Materials Project"}, "ground_state": {"method": "r²SCAN", "program": "dft", "energy_above_hull_meV_per_atom": 0, "magnetic_order": "none"}, "notes_on_the_results": {"notes": ["The Born charges, as means over directions and each element's atoms, are 2.61 for Ba, 2.48 for Sr, 2.41 for Al, −2.14 for O and −1.38 for F."]}, "run_times": {"this_property": ["r²SCAN DFPT Γ-point phonons, permittivity and Born charges with their ground state (36 atoms, 16 k-points, further k-points of its own for the field's response): 84 s on 16 vCPUs (AMD EPYC)."]}}